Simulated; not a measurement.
{"formula": "LiH2C5O4", "space_group": "P-1", "property": "vacancy", "of": {"defect": "Li vacancy", "charge": 0}, "method": {"name": "r²SCAN supercell, relaxed in a fixed cell", "program": "dft", "known_error": "In 25 pure metals the vacancy's energy was 0.3 eV from the measured one on average and up to 1.1 eV off, and five vacancies other than O's in compounds with a gap were 0.2 to 1.1 eV too low; no alloy or metallic compound was checked, and of magnetic compounds only two oxides, whose O vacancies were 0.3 and 0.9 eV too high."}, "notes": ["It is in a supercell of 96 atoms that repeats every 10.1 Å.", "In the compound the chemical potential of Li is at most its element's, and wherever it is lower, the vacancy costs less by as much.", "Only the neutral defect was calculated, though in a crystal with a gap a charged one may cost less.", "The remaining notes are on the crystal's structure and ground state.", "The gap in r²SCAN is typically 20 to 30% too narrow, by our tests."], "caution": "Some of these results are doubtful; see the notes after them.", "values": {"formation_energy_with_its_atom_put_in_its_element_eV": 5.98, "the_same_with_no_atom_moved_eV": 6.13, "element_as": "bcc Li (space group Im-3m)", "change_of_net_moment_muB": 1.0}, "structure": {"cell": {"a": 5.067, "b": 7.146, "c": 7.271, "alpha": 83.01, "beta": 75.9, "gamma": 81.79}, "sites": [["Li", "2i", 0.2494, 0.0308, 0.387], ["H", "2i", 0.1775, 0.1654, 0.0439], ["H", "2i", 0.3523, 0.4382, 0.3339], ["C", "2i", 0.0985, 0.3135, 0.0262], ["C", "2i", 0.1472, 0.6208, 0.8538], ["C", "2i", 0.2501, 0.4278, 0.8815], ["C", "2i", 0.2762, 0.7684, 0.7056], ["C", "2i", 0.4934, 0.6768, 0.2317], ["O", "2i", 0.1217, 0.8976, 0.6405], ["O", "2i", 0.2997, 0.5827, 0.3378], ["O", "2i", 0.4643, 0.2412, 0.3427], ["O", "2i", 0.467, 0.8507, 0.2205]], "relaxed_in": "r²SCAN", "starting_structure": "a measured one from the Crystallography Open Database"}, "ground_state": {"method": "r²SCAN", "program": "dft", "energy_above_hull_meV_per_atom": 135, "magnetic_order": "none"}, "notes_on_the_results": {"notes": ["Relaxing moves the nearest atoms: 4 O by 0.03 to 0.19 Å outwards.", "The crystal's gap in r²SCAN is 3.33 eV, and the vacancy leaves 1.0 empty states about 0.1 eV above the valence band.", "Many real oxides, nitrides and halides trap a hole on one or two anions beside a cation's vacancy, and a functional without exact exchange tends to spread it. So such a vacancy's empty levels may lie much deeper in the gap, and nothing here shows that it is a shallow acceptor.", "A learned potential (PET-OMat) gave DFT its first guess. It also pushed the atoms around this vacancy to look for other minima, and the lowest that it reached in that way led DFT to the same energy as another starting structure."]}, "run_times": {"this_property": ["The learned potential PET-OMat, relaxations of a supercell with a vacancy (95 atoms, 1 defect position): 5.7 min on 16 vCPUs (AMD EPYC).", "r²SCAN relaxation in a fixed cell, 5 runs (8 k-points): from 21 s (96 atoms, 6 steps) to 63 s (95 atoms, spin-polarised, 6 steps) on 16 vCPUs (AMD EPYC), summing to 3.5 min.", "r²SCAN single point, 8 runs: from 6 s (24 atoms, 108 k-points) to 85 s (95 atoms, 3×3×3 k-mesh, spin-polarised) on 16 vCPUs (AMD EPYC), summing to 4.8 min.", "r²SCAN single point (24 atoms, 32 k-points): 9 s on 4 vCPUs (AMD EPYC).", "Together these used 3.8 vCPU-hours.", "Its runs, timed or not, include those on the perfect crystal, but not any shared ones behind its element's energy."]}}